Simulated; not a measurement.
{"formula": "TlIBr", "space_group": "I4/mmm", "property": "band gap under pressure", "method": {"name": "r²SCAN+rVV10, from cells of slightly less and more volume with the shape and atoms relaxed, at 0 K", "program": "dft", "known_error": "In our tests of r²SCAN on nine mostly stiff crystals without moments, the gap's dE/d ln V was on average 1.0 eV from the measured one and its dE/dP 7 meV per GPa, though a soft crystal's error per GPa can be many times that."}, "notes": ["The slopes leave out spin–orbit coupling, which can change them.", "The remaining notes are on the crystal's structure and ground state.", "The gap of a halide in r²SCAN+rVV10 is typically 25 to 35% too narrow, by our tests.", "With spin–orbit coupling a gap in r²SCAN+rVV10 is usually too narrow, so it needn't be nearer the real one than the gap without."], "caution": "Some of these results are doubtful; see the notes after them.", "values": {"gap_slope_with_pressure_meV_per_GPa": -37.8, "gap_slope_with_log_volume_eV": 0.56, "least_direct_gap_slope_with_log_volume_eV": 0.23, "hydrostatic_bulk_modulus_GPa": 14.9}, "structure": {"cell": {"a": 4.482, "c": 22.826}, "sites": [["Tl", "4e", 0, 0, 0.1593], ["I", "4e", 0, 0, 0.4392], ["Br", "4e", 0, 0, 0.3014]], "relaxed_in": "r²SCAN+rVV10", "starting_structure": "a calculated one, made by putting other elements into a structure from the Materials Project or the Crystallography Open Database and relaxing it with the learned potential PET-OMat"}, "ground_state": {"method": "r²SCAN+rVV10", "program": "dft", "energy_above_hull_meV_per_atom": 13, "band_gap_eV": 1.83, "band_gap_with_spin_orbit_eV": 1.56, "magnetic_order": "none"}, "notes_on_the_results": {"notes": ["With 2% less and more volume (steps of 0.02 in ln V), and the shape and atoms relaxed, the pressure changes by +0.32 and −0.28 GPa, which is a bulk modulus of 14.9 GPa. Each 1% of volume changes a by 0.39% and c by 0.23%.", "The r²SCAN+rVV10 gap changes by −12 meV when squeezed and by +11 meV when stretched, so dE/d ln V is 0.56 eV and dE/dP is −37.8 meV per GPa.", "The least direct gap changes by −5 meV when squeezed and by +4 meV when stretched, so its dE/d ln V is 0.23 eV and its dE/dP is −15.2 meV per GPa.", "A slope of under 1 eV in the volume is within the method's error, so even its sign is unsure."]}, "run_times": {"this_property": ["r²SCAN+rVV10 relaxation in a fixed cell, 5 runs (6 atoms, 243 k-points): from 5 s (1 step) to 12 s (4 steps) on 16 vCPUs (Intel Xeon), summing to 43 s.", "r²SCAN+rVV10 single point with band energies, 3 runs (6 atoms, 49 k-points, bands at 27 k-points): 10 s each on 4 vCPUs (Intel Xeon), summing to 30 s.", "Together these used 13 vCPU-minutes."]}}